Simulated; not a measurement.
{"formula": "Sr2Pt4Zn3Sn", "space_group": "P-4m2", "property": "optical response and colour of a metal", "method": {"name": "r²SCAN", "program": "dft", "known_error": "In our tests on 21 metals, its reflectance near 633 nm missed the measured one by 4 percentage points in the median, but by 19 to 28 in copper, TiN and AuAl₂, and in an earlier test by 38 in VN."}, "notes": ["The spectrum is that of independent particles, without local fields or spin–orbit coupling. The free electrons' damping isn't calculated, but taken as 0.1 eV. The transitions between bands are smeared by 0.1 eV, and their lifetimes, which would smooth peaks and dips, are left out.", "A reflectance is a flat surface's at normal incidence, and the colour is that of its mirror reflection in daylight. They and ε are means over polarisations. The film is free-standing and has that mean ε, and the sunlight is AM1.5G. The sphere is far smaller than the wavelength, and a value for a range is a mean over photon energy.", "The lowest plasmon is taken as the first energy at which ε₁ rises through zero with an ε₂ under 2, or under 5 if that zero is sharp. The strongest peak of energy loss can lie far higher. Over 8 eV ε₁ often grazes zero, so the plasmon can be many eV wide, and another zero could have counted. Its energy hasn't been tested against measurement."], "structure": {"cell": {"a": 4.345, "c": 10.734}, "sites": [["Sr", "2g", 0, 0.5, 0.2344], ["Pt", "1a", 0, 0, 0], ["Pt", "1b", 0.5, 0.5, 0], ["Pt", "2g", 0, 0.5, 0.6392], ["Zn", "1c", 0.5, 0.5, 0.5], ["Zn", "2g", 0, 0.5, 0.8752], ["Sn", "1d", 0, 0, 0.5]], "relaxed_in": "r²SCAN", "starting_structure": "a calculated one from the Alexandria database"}, "values": {"unscreened_plasma_energy_of_free_electrons_eV": 4.41, "least_unscreened_plasma_energy_over_polarisations_eV": 3.24, "polarisation_of_plasmon_and_onset": "across c", "lowest_plasmon_eV": 11.45, "interband_onset_eV": null, "reflectance_percent": {"450 nm": 54, "550 nm": 63, "633 nm": 62, "650 nm": 64}, "permittivity_at_633_nm": {"ε1": -8.7, "ε2": 15}, "interband_ε2": {"0.5 eV": 63, "0.75 eV": 58, "1 eV": 34, "1.25 eV": 31, "1.5 eV": 29, "2 eV": 15, "3 eV": 7.9, "5 eV": 5.7}, "plasmonic_quality_−ε1/ε2_at_633_nm": 0.59, "colour_CIELAB": {"L*": 83, "a*": -2, "b*": 7, "C*": 8}, "sunlight_absorbed_by_an_opaque_piece_percent": 34, "daylight_through_a_10_nm_film_percent": 32, "width_of_hyperbolic_range_eV": 0.0, "absorption_of_a_small_sphere_in_water_um2_per_um3": {"400 to 700 nm": 25, "700 to 1350 nm": 4.4}, "mean_interband_ε2_from_800_to_2500_nm": 42}, "ground_state": {"method": "r²SCAN", "program": "dft", "energy_above_hull_meV_per_atom": 38, "magnetic_order": "none"}, "notes_on_the_results": {"notes": ["The free electrons' plasma energy is 4.41 eV (4.9 across c and 3.2 along c). The plasmon is given for light polarised across c, where the crystal conducts best. That polarisation's ε₁ first rises through zero at 6.07 eV, but with an ε₂ of 3.3 that is too damped to count as a plasmon. With such a loss a zero counts only if its width is under a fifth of its energy, and this one's width is more than that energy. The lowest zero that is sharp, or has little loss, is the plasmon at 11.45 eV.", "Up to 8 eV, the mean ε₂ of the transitions between bands has a local peak of 5.9 at 4.9 eV. For light polarised across c, the ε₂ of the transitions between bands is already over 1 at 0.3 eV, the lowest energy that is looked at, so no onset is given. A clear window, in which it stays under 1 just above the plasmon, is looked for only where the plasmon lies under 5 eV.", "At 633 nm, by axis, ε is −5.7 + 14i across c and −15 + 16i along c. Depending on the polarisation, it reflects 58% across c and 72% along c, a contrast of 14 points.", "The absorption of a small sphere of it in water has no strong, clear peak between 0.5 and 5 eV, but rises to 77 μm² per μm³ by 5 eV. The sphere's plasmon needs ε₁ near −3.5 and a small ε₂.", "From 6.08 eV to 7.34 eV, ε₁ is negative for one polarisation and positive for another, and that is the widest of several such stretches. But to count as hyperbolic it has to be larger in size than ε₂ in both, and no such range is 0.05 eV wide. Within that stretch it comes nearest at 6.64 eV, where ε is 0.52 + 3.2i across c and −0.50 + 3.1i along c."]}, "run_times": {"this_property": ["r²SCAN single point with independent-particle optics (10 atoms, 294 k-points, 147-point k-mesh for the optics, 162 bands, k·p interpolation between the k-points): 1.7 min on 4 vCPUs (AMD EPYC)."]}}